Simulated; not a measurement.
{"formula": "FeRh4Zn2Si", "space_group": "P4/mmm", "property": "Bader charges", "method": {"name": "r²SCAN, with Bader's analysis of the density", "program": "our DFT code", "known_error": "In our tests on over 100 crystals, our DFT code's and VASP's mean charges of an element differed by 0.01 e in the median, and by about 0.3 e at most, in perchlorates, where our DFT code's match a calculation with all the electrons."}, "notes": ["Sites are numbered by element in the order of the structure's list, and are given only where an element's atoms differ by 0.05 e or more.", "A Bader charge is not an oxidation state: in a salt it's usually smaller, and in an alloy it also counts how the atoms share the space.", "Our own script averages the atoms' charges, and gives any maximum of the density on a bond between two like atoms of a non-metal or metalloid to those atoms.", "Electrons between the atoms, as in an electride, count as an atom's unless the density has a maximum there.", "The remaining notes are on the crystal's structure and ground state.", "r²SCAN puts the magnetic metals Cr, Fe and Co too low in energy beside many of their compounds, so one that has been made can seem unstable, most of all where that element is among its competing phases.", "r²SCAN can give a metal moments that are too large, or that the real one lacks, and can choose the wrong order."], "structure": {"cell": {"a": 4.179, "c": 5.96}, "sites": [["Fe", "1a", 0, 0, 0], ["Rh", "4i", 0, 0.5, 0.2592], ["Zn", "1b", 0, 0, 0.5], ["Zn", "1c", 0.5, 0.5, 0], ["Si", "1d", 0.5, 0.5, 0.5]], "relaxed_in": "r²SCAN", "starting_structure": "a calculated one from the Open Quantum Materials Database"}, "values": {"mean_charges_e": {"Fe": 0.75, "Rh": -0.62, "Zn": 0.49, "Si": 0.77}, "charges_of_unlike_sites_e": {"Zn1": 0.53, "Zn2": 0.45}, "mean_basin_volumes_Å3": {"Fe": 10.2, "Rh": 15.9, "Zn": 10.0, "Si": 10.4}}, "ground_state": {"method": "r²SCAN", "program": "our DFT code", "energy_above_hull_meV_per_atom": 2, "magnetic_order": "ferromagnetic"}, "run_times": {"this_property": ["Our DFT code, r²SCAN single point with Bader charges (8 atoms, 864 k-points, spin-polarised): 63 s on 4 vCPUs (AMD EPYC)."]}}